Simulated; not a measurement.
{"material": "amorphous In₆₈Sn₂₃Si₉ oxide", "nominal_atomic_percent": {"In": 25.56, "O": 62.41, "Si": 3.38, "Sn": 8.65}, "how_its_cells_were_made": "The learned potential PET-MAD-S 1.6 cooled 6 melts of about 102 atoms (starting temperature 3500 to 4200 K) at 76 to 93 K/ps, with its pressure corrected to DFT's, to 45% of their starting temperature, and then to 300 K in a few ps. VASP, in r²SCAN+rVV10 without spin, then relaxed each glass's atoms and volume at 0 K. Springs kept the hot anions from pairing. So fast a quench leaves more disorder than a real glass has, and the composition may really crystallise or unmix.", "cell": "Number 4 of 6. One cell's values scatter about the glass's.", "atoms_in_the_cell": {"In": 26, "O": 65, "Si": 4, "Sn": 9}, "structure": {"method": "A learned potential's quench, last relaxed in r²SCAN+rVV10 by our DFT code.", "cubic_cell_side_angstrom": 10.993, "positions_angstrom": {"In": [[6.21, 5.58, 2.3], [6.7, 3.65, 8.58], [5.33, 2.44, 3.61], [2.76, 3.5, 8.83], [4.65, 3.63, 0.44], [1.0, 10.87, 3.93], [3.42, 8.83, 4.07], [6.81, 8.34, 10.7], [6.68, 5.67, 5.49], [3.71, 1.13, 6.76], [9.38, 4.09, 6.55], [5.76, 0.53, 9.32], [0.15, 8.23, 0.06], [9.17, 10.58, 1.02], [1.0, 5.13, 10.87], [8.91, 7.63, 3.1], [7.75, 2.76, 0.78], [1.23, 3.1, 5.41], [1.82, 2.45, 1.81], [9.93, 4.71, 2.8], [0.72, 7.19, 5.09], [10.21, 2.42, 9.35], [8.91, 9.57, 5.58], [0.78, 6.0, 7.98], [0.37, 0.54, 7.26], [3.45, 8.07, 0.17]], "O": [[1.37, 8.89, 4.1], [1.86, 1.04, 5.88], [6.83, 7.57, 1.97], [8.97, 2.89, 2.46], [6.81, 1.72, 7.69], [2.59, 3.5, 10.96], [6.21, 3.42, 2.06], [6.2, 2.3, 10.4], [9.45, 0.53, 8.17], [10.32, 0.15, 5.38], [7.14, 10.53, 6.21], [3.03, 6.69, 4.2], [0.93, 1.24, 9.22], [7.21, 4.97, 0.41], [8.37, 6.96, 10.01], [9.18, 1.52, 10.96], [0.6, 4.04, 9.14], [5.15, 7.07, 10.6], [5.26, 4.6, 4.39], [1.88, 9.31, 10.71], [2.05, 10.21, 8.02], [2.08, 0.61, 0.91], [3.08, 10.91, 3.56], [1.3, 7.88, 7.07], [0.16, 6.71, 9.78], [6.71, 5.73, 8.36], [10.75, 2.66, 7.1], [3.89, 2.21, 2.05], [8.1, 9.52, 3.64], [0.75, 1.95, 3.59], [0.32, 6.21, 3.29], [4.15, 5.32, 1.74], [10.12, 0.2, 2.72], [4.33, 10.66, 10.72], [4.3, 9.04, 1.96], [3.17, 3.34, 6.65], [5.73, 0.42, 2.71], [1.39, 5.3, 6.05], [4.82, 4.29, 9.34], [9.66, 6.0, 7.31], [9.08, 8.96, 7.76], [4.92, 10.64, 7.59], [9.93, 9.8, 10.15], [7.15, 9.97, 0.96], [3.61, 8.82, 6.28], [1.93, 6.81, 0.99], [5.39, 1.54, 5.49], [7.25, 7.61, 6.07], [8.69, 4.11, 9.52], [2.59, 4.03, 3.97], [10.18, 3.63, 4.69], [3.61, 1.54, 8.88], [7.43, 10.21, 9.44], [9.84, 8.57, 1.54], [7.38, 4.02, 6.5], [2.74, 5.63, 8.78], [0.9, 4.25, 1.81], [4.73, 6.13, 6.62], [7.93, 1.74, 5.03], [8.03, 5.7, 3.59], [6.2, 8.17, 8.36], [5.45, 8.89, 4.52], [9.78, 5.33, 0.69], [9.77, 7.82, 5.0], [3.48, 8.1, 8.78]], "Si": [[8.96, 10.17, 8.9], [8.56, 5.41, 10.61], [2.6, 8.72, 7.57], [6.88, 1.18, 6.14]], "Sn": [[5.68, 9.05, 6.58], [4.72, 6.35, 8.7], [2.28, 5.63, 2.63], [3.94, 0.14, 1.75], [9.62, 1.71, 3.94], [2.41, 0.12, 9.92], [8.08, 7.15, 7.92], [3.49, 5.07, 5.49], [6.34, 9.45, 2.77]]}}, "density": {"method": "The volume that VASP's r²SCAN+rVV10 gave after the learned potential's quench.", "known_error": "It was 4% from the measured density (root mean square) in 45 oxide glasses and dense films.", "g_per_cm3": 6.51}, "thermal_conductivity": {"method": "Calculated by the harmonic theory of Allen and Feldman, in r²SCAN+rVV10 without spin, by our plane-wave PAW DFT code. That relaxed the cell's atoms again at its volume, to 0.003 eV/Å, and found its force constants by perturbation theory, at 500 eV and Γ. They were interpolated to 4×4×4 wavevectors, with the long-ranged forces of the Born charges. A mode's diffusivity sums its couplings to the others by the heat flux, and we gave that sum's delta function a Gaussian's standard deviation of 1 meV, which is four spacings of the lower half of the modes. The modes have Bose–Einstein statistics, and the structure is frozen at every temperature. Anharmonicity, the long free paths of sound waves, any electrons' heat and a film's interfaces are left out.", "known_error": "It usually reads low, and it failed its check on films. For about 55 bulk oxide glasses at room temperature, it gave a median 0.8 of the measured value, and 0.65 to 1.1 for eight in ten. About a quarter of those were measured as diffusivities, which we multiplied by our own heat capacities. For 19 oxide and nitride films the median was 0.8 too, but that range was 0.5 to 1.6, and it predicted the changes between one laboratory's films no better than assuming none. In–Zn and In–Ga–Zn oxides read 0.45 to 0.75, and no oxide of Hf or Zr could be checked. Other temperatures are nearly unchecked, and the cold values can be much lower still, as Si₃N₄'s was at 100 K.", "at_300_k_w_per_m_k": 0.773, "along_x_y_and_z_at_300_k_w_per_m_k": [0.784, 0.77, 0.766], "by_temperature_w_per_m_k": {"100 K": 0.432, "150 K": 0.57, "200 K": 0.665, "250 K": 0.729, "300 K": 0.773, "400 K": 0.827, "500 K": 0.855, "600 K": 0.872}}, "dielectric_response": {"method": "Perturbation theory in r²SCAN+rVV10 by our DFT code, on a shifted 2×2×2 mesh, with the ions' part from the harmonic modes at Γ. One soft mode can dominate that part in a cell.", "known_error": "These weren't themselves checked against measurements. In 356 oxide cells both constants were a median 2% above those of a method in VASP, whose static constant erred by about 25% against measured oxides. That one was 1.6 to 1.8 times too high for five of nine films with much La or Zr, and only 0.4 to 0.6 of the four highest measured constants, those of Nb₂O₅, SrTa₂O₆, LaLuO₃ and a bismuth borate.", "electronic_dielectric_constant": 4.24, "static_dielectric_constant": 15.2, "mean_born_charges_e": {"In": 3.3, "O": -2.09, "Si": 3.44, "Sn": 4.07}}, "run_times": ["r²SCAN+rVV10 relaxation, perturbation theory with a field and Allen–Feldman sums in our DFT code (104 atoms): 582 s on 16 vCPUs (AMD EPYC)."]}